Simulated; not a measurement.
{"formula": "Li3MnNp3Se8", "space_group": "R-3m", "property": "Bader charges", "method": {"name": "r²SCAN, with Bader's analysis of the density", "program": "our DFT code", "known_error": "In our tests on over 100 crystals, our DFT code's and VASP's mean charges of an element differed by 0.01 e in the median, and by about 0.3 e at most, in perchlorates, where our DFT code's match a calculation with all the electrons."}, "notes": ["Sites are numbered by element in the order of the structure's list, and are given only where an element's atoms differ by 0.05 e or more.", "A Bader charge is not an oxidation state: in a salt it's usually smaller, and in an alloy it also counts how the atoms share the space.", "Our own script averages the atoms' charges, and gives any maximum of the density on a bond between two like atoms of a non-metal or metalloid to those atoms.", "Electrons between the atoms, as in an electride, count as an atom's unless the density has a maximum there.", "The values leave out spin–orbit coupling.", "The remaining notes are on the crystal's structure and ground state.", "A partly filled 5f shell has several states in r²SCAN, and a calculation can end in one that is up to 0.1 eV per atom above the lowest, with another gap and another ranking of the magnetic orders.", "The ground state's moments on neptunium are the spins alone, without the orbital moments that spin–orbit coupling brings. The real moments on neptunium, and their order, may be quite different, or they may vanish.", "Without a U, r²SCAN can turn an insulating sulfide or selenide with moments into a metal, as r²SCAN did GaV₄S₈ in our tests, though most such metals had no gap in HSE06 either.", "r²SCAN can give a metal moments that are too large, or that the real one lacks, and can choose the wrong order."], "values": {"mean_charges_e": {"Li": 0.91, "Mn": 1.21, "Np": 1.82, "Se": -1.18}, "charges_of_unlike_sites_e": {"Se1": -1.26, "Se2": -1.15}, "mean_basin_volumes_Å3": {"Li": 4.0, "Mn": 12.1, "Np": 21.2, "Se": 35.1}}, "structure": {"cell": {"a": 8.157, "c": 19.245}, "sites": [["Li", "9d", 0.5, 0, 0.5], ["Mn", "3a", 0, 0, 0], ["Np", "9e", 0.5, 0, 0], ["Se", "6c", 0, 0, 0.247], ["Se", "18h", 0.1558, 0.8442, 0.0799]], "relaxed_in": "r²SCAN", "starting_structure": "a calculated one from the Alexandria database"}, "ground_state": {"method": "r²SCAN", "program": "our DFT code", "energy_above_hull_meV_per_atom": 37, "magnetic_order": "ferromagnetic"}, "notes_on_the_results": {"notes": ["The remaining notes are on the crystal's structure and ground state.", "The ground state's Fermi level lies about 0.5 eV below a gap of about 0.6 eV, with 2 holes between them for every 15 atoms. r²SCAN puts the filled 5f levels of neptunium too high and the empty ones too low, which can close a gap, and then makes its magnetic order unreliable."]}, "run_times": {"this_property": ["Our DFT code, r²SCAN single point with Bader charges (15 atoms, 400 k-points, spin-polarised): 53 s on 16 vCPUs (AMD EPYC)."]}}